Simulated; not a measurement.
{"formula": "CaPd2Zn3", "space_group": "Cmcm", "property": "Bader charges", "method": {"name": "r²SCAN, with Bader's analysis of the density", "program": "our DFT code", "known_error": "In our tests on over 100 crystals, our DFT code's and VASP's mean charges of an element differed by 0.01 e in the median, and by about 0.3 e at most, in perchlorates, where our DFT code's match a calculation with all the electrons."}, "notes": ["Sites are numbered by element in the order of the structure's list, and are given only where an element's atoms differ by 0.05 e or more.", "A Bader charge is not an oxidation state: in a salt it's usually smaller, and in an alloy it also counts how the atoms share the space.", "Our own script averages the atoms' charges, and gives any maximum of the density on a bond between two like atoms of a non-metal or metalloid to those atoms.", "Electrons between the atoms, as in an electride, count as an atom's unless the density has a maximum there."], "values": {"mean_charges_e": {"Ca": 1.43, "Pd": -0.82, "Zn": 0.07}, "charges_of_unlike_sites_e": {"Zn1": 0.15, "Zn2": 0.03}, "mean_basin_volumes_Å3": {"Ca": 15.0, "Pd": 21.5, "Zn": 16.7}}, "structure": {"cell": {"a": 9.485, "b": 8.199, "c": 5.565}, "sites": [["Ca", "4c", 0, 0.1564, 0.25], ["Pd", "8e", 0.2762, 0, 0], ["Zn", "4c", 0, 0.5422, 0.25], ["Zn", "8g", 0.182, 0.7685, 0.25]], "relaxed_in": "r²SCAN", "starting_structure": "a calculated one from the Alexandria database"}, "ground_state": {"method": "r²SCAN", "program": "our DFT code", "energy_above_hull_meV_per_atom": 68, "magnetic_order": "none"}, "notes_on_the_results": {"notes": ["The remaining notes are on the crystal's structure and ground state.", "The crystal lies 68 meV per atom above another structure of this formula, one built by analogy with a form of CaNi₂Zn₃, in space group P6/mmm."]}, "run_times": {"this_property": ["Our DFT code, r²SCAN single point with Bader charges (12 atoms, 420 k-points): 15 s on 16 vCPUs (Intel Xeon)."]}}